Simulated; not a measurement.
{"formula": "MgO", "space_group": "Fm-3m", "property": "an insulator's gap by GW with its levels iterated, and r²SCAN's screening held", "method": {"name": "evGW₀, starting from the crystal as relaxed in r²SCAN", "program": "VASP 6.6.1; our DFT code", "as_run": ["evGW₀, by VASP on top of our DFT code's G₀W₀, on the structure that r²SCAN relaxed in our DFT code, without spin–orbit coupling or phonons. The levels in G are iterated, while the orbitals and the screening stay r²SCAN's."], "by_quantity": ["band gap, least direct gap: evGW₀"], "in_general": "The quasiparticle levels are put back into the Green's function until they reproduce themselves, while the orbitals and the screening stay r²SCAN's. That suits s and p semiconductors, and fails where r²SCAN's bands are poor. Spin–orbit coupling and phonons are left out. On nine simple solids it missed measured gaps, with phonons' effect removed, by 0.1 eV on average and 0.4 at worst. Our DFT code calculates the first step and VASP the further cycles. Our own scripts extrapolate the first step in plane waves and k-points, add the cycles' change, and interpolate onto denser bands."}, "notes": ["evGW₀, by VASP on top of our DFT code's G₀W₀, on the structure that r²SCAN relaxed in our DFT code, without spin–orbit coupling or phonons. The levels in G are iterated, while the orbitals and the screening stay r²SCAN's.", "Convergence: the first step is our DFT code's, extrapolated in its k-mesh and basis. What the cycles add to it is VASP's, on 125 k-points with the screening cut off at 100 eV. The numerical error is about ±0.08 eV, its largest part from the first step's extrapolations."], "structure": {"cell": {"a": 4.204}, "sites": [["Mg", "4a", 0, 0, 0], ["O", "4b", 0.5, 0.5, 0.5]], "relaxed_in": "r²SCAN", "starting_structure": "a measured one from the Crystallography Open Database"}, "values": {"band_gap_by_evGW₀_in_eV": 8.43, "least_direct_gap_by_evGW₀_in_eV": 8.43}, "notes_on_the_results": {"notes": ["Band gap by evGW₀: 8.43 eV, direct, at Γ.", "Between the two edge states r²SCAN gives a gap of 5.68 eV, one step of GW from it gives 8.12 and evGW₀ gives 8.43.", "One step keeps only the share Z of the correction, 0.81 at the top and 0.86 at the bottom, and iterating the levels restores part of the rest."], "on_the_method": {"caveats": ["The numerical error is about ±0.08 eV, its largest part from the first step's extrapolations."], "uncertainty_of_the_calculation": {"band gap": "0.08 eV"}}}, "run_times": {"this_calculation": ["Our DFT code, G₀W₀@r²SCAN quasiparticle energies with their ground state, 6 runs (2 atoms): from 3 s (5×5×5 k-mesh, 50 bands, 100 eV screening cutoff) to 25 s (3×3×3 k-mesh, 628 bands, 600 eV screening cutoff) on 4 vCPUs (Intel Xeon), summing to 53 s.", "Our DFT code, r²SCAN single point with band energies (2 atoms, 8×8×8 k-mesh, bands at 31 k-points): 1 s on 4 vCPUs (Intel Xeon)."]}}